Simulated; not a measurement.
{"material": "NaTaO₃/KNbO₃ on NaTaO₃(001)", "family": "junctions of perovskite oxides", "design": {"substrate": "NaTaO3", "face": "001", "first": "NaTaO3", "second": "KNbO3"}, "junction": "NaTaO₃/KNbO₃ on NaTaO₃(001)", "structure": "perovskite", "substrate": "NaTaO₃", "face": "(001)", "method": {"program": "dft", "version": "0.2.0 for most permittivities and relaxations of superlattices", "settings": "PAW at 520 eV. Each layer is relaxed in r²SCAN as a strained bulk crystal. Its band edges are those of a dielectric-dependent hybrid, which is PBE0 with its share of exact exchange set once to the inverse of the layer's electronic permittivity in r²SCAN. r²SCAN adds the shifts from a finer k-mesh and from spin–orbit coupling. The potentials at the atoms of an r²SCAN superlattice line up the two layers, whose middles are held while the interfaces relax, and the barriers are the mean of its two interfaces'."}, "check_against_measurements": {"summary": "The barrier for holes was compared with five measured junctions (Schafranek et al., 2011; Treske et al., 2015; Baniecki et al., 2017; Kim et al., 2019; Hoffmann et al., 2026), which are too few for a verdict. Two of the five are photoemission values that their authors think 0.3 and 0.4 eV too small, and two more junctions were left out since laboratories disagree. Its mean error was 0.58 eV in a value, more than the measured values' mean size of 0.34 eV, and 0.43 eV in a change between two junctions, which beats predicting no change (0.73 eV) only through one of the five. Two barriers calculated as 1.1 eV were measured as 0.16 and 0.30 eV, and one calculated as −0.54 eV as 0.15 eV. HSE06, which hadn't been chosen beforehand, did better on the same five, with 0.37 eV in a value and 0.16 eV in a change. The barrier for electrons did worse than predicting no change, with a mean error of 1.2 eV on six junctions, whose values were derived from valence offsets and gaps, or from tunnelling fits that their authors call underestimates (Kim et al., 2017 and 2019; Cho et al., 2021). Alloys and the gaps are unchecked.", "properties": {"barrier for holes": {"bar": "missed, with too few cases, an error in a change of 0.43 eV, against a bar of 0.35 and 0.73 for predicting no change, and an error in a value of 0.58 eV, against a bar of 0.17", "least_change_taken_as_resolved": "0.75 eV"}}, "failed": {"barrier for electrons": "an error in a change of 0.83 eV, against a bar of 0.13 and 0.27 for predicting no change"}}, "warnings": "An alloy is one small ordered cell, the interfaces are undoped, and the atoms don't vibrate. Whether a layer could be grown, or would relax its strain, separate or take another structure, is untested. Each bulk layer keeps a centre of inversion, so a ferroelectric is calculated unpolarised. The superlattice's free planes can polarise. In five junctions with a titanate, barring their moves in the plane changed the r²SCAN line-up by up to 0.05 eV. Relaxed in the DFT code's r²SCAN, eleven alloys' lattice constants lay from 0.1% below to 0.8% above the interpolated ones, so an alloy's strains can be out by that much. Two B cations in equal amounts are in rock-salt order, whose gap may be far from a random alloy's. The layers share an AO plane at one interface and a BO₂ plane at the other, and the barriers are the mean of the two. Those planes leave no charge even where the cations' valences differ, so any electron gas is left out.", "definitions": "The barrier for electrons is the second layer's conduction edge less the first's, and that for holes is the first's valence edge less the second's. Of the four methods, the last is the result, and the only one that the check against measurements speaks of. The substrate only sets the lattice in the plane. Strain is positive under tension, against a lattice that in an alloy is interpolated linearly between calculated ones.", "barriers_from_the_first_layer_into_the_second_eV": {"r²SCAN": {"electrons": -1.077, "holes": -0.108}, "HSE06": {"electrons": -1.177, "holes": -0.095}, "dielectric-dependent hybrid": {"electrons": -1.256, "holes": -0.288}, "that hybrid with spin–orbit coupling": {"electrons": -1.183, "holes": -0.3}}, "calculated_alignment": "straddling (type I)", "layers": [{"material": "NaTaO₃", "is_an_ordered_model_of_an_alloy": false, "strains_along_the_cell_vectors_in_the_plane_percent": [0.0, 0.0], "principal_strains_in_the_plane_percent": [0.0, 0.0], "strain_along_the_growth_percent": 0.16, "mean_bonds_A": {"Ta–O": 1.981}, "mean_B_O_B_angles_degrees": {"in the plane": 156.8, "across the plane": 158.1}, "electronic_permittivity_r2scan": 4.75, "share_of_exact_exchange": 0.211, "orbitals_of_the_edges_r2scan": {"valence": {"O 2p": 0.992, "Ta 5d": 0.005}, "conduction": {"O 2p": 0.016, "Ta 5d": 0.984}}, "gap_eV": {"r²SCAN": 3.199, "HSE06": 4.18, "dielectric-dependent hybrid": 4.585, "that hybrid with spin–orbit coupling": 4.481}, "structure_before_relaxing_A": {"symbols": ["O", "O", "O", "O", "O", "O", "O", "O", "O", "O", "O", "O", "Ta", "Ta", "Ta", "Ta", "Na", "Na", "Na", "Na"], "cell": [[5.49, 0.0, 0.0], [0.0, 5.49, 0.0], [0.0, 0.0, 7.765]], "positions": [[1.23525, 1.50975, -0.194101], [3.98025, 1.23525, 0.194101], [1.50975, 4.25475, -0.194101], [4.25475, 3.98025, 0.194101], [0.274534, 0.0, 1.94125], [2.470466, 2.745, 1.94125], [1.23525, 1.50975, 4.076601], [3.98025, 1.23525, 3.688399], [1.50975, 4.25475, 4.076601], [4.25475, 3.98025, 3.688399], [-0.274534, 0.0, 5.82375], [3.019534, 2.745, 5.82375], [0.0, 0.0, 0.0], [2.745, 2.745, 0.0], [0.0, 0.0, 3.8825], [2.745, 2.745, 3.8825], [2.745, 0.0, 1.94125], [0.0, 2.745, 1.94125], [2.745, 0.0, 5.82375], [0.0, 2.745, 5.82375]]}, "structure_after_relaxing_A": {"symbols": ["O", "O", "O", "O", "O", "O", "O", "O", "O", "O", "O", "O", "Ta", "Ta", "Ta", "Ta", "Na", "Na", "Na", "Na"], "cell": [[5.49, 0.0, 0.0], [0.0, 5.49, 0.0], [0.0, 0.0, 7.777062]], "positions": [[1.161782, 1.581372, 7.510823], [3.906782, 1.163628, 0.266239], [1.583218, 4.326372, 7.510823], [4.328218, 3.908628, 0.266239], [0.368506, 0.07381, 1.944266], [2.376494, 2.81881, 1.944266], [1.161782, 1.581372, 4.15477], [3.906782, 1.163628, 3.622292], [1.583218, 4.326372, 4.15477], [4.328218, 3.908628, 3.622292], [5.121494, -0.07381, 5.832797], [3.113506, 2.67119, 5.832797], [0.0, 0.0, 0.0], [2.745, 2.745, 0.0], [0.0, 0.0, 3.888531], [2.745, 2.745, 3.888531], [2.760424, -0.127919, 1.944266], [-0.015424, 2.617081, 1.944266], [2.729576, 0.127919, 5.832797], [0.015424, 2.872919, 5.832797]]}}, {"material": "KNbO₃", "is_an_ordered_model_of_an_alloy": false, "strains_along_the_cell_vectors_in_the_plane_percent": [-2.87, -2.87], "principal_strains_in_the_plane_percent": [-2.87, -2.87], "strain_along_the_growth_percent": 1.18, "mean_bonds_A": {"Nb–O": 1.968}, "mean_B_O_B_angles_degrees": {"in the plane": 179.9, "across the plane": 180.0}, "electronic_permittivity_r2scan": 5.61, "share_of_exact_exchange": 0.178, "orbitals_of_the_edges_r2scan": {"valence": {"O 2p": 0.999}, "conduction": {"Nb 4d": 1.0}}, "gap_eV": {"r²SCAN": 2.014, "HSE06": 2.909, "dielectric-dependent hybrid": 3.042, "that hybrid with spin–orbit coupling": 2.997}, "structure_before_relaxing_A": {"symbols": ["O", "O", "O", "O", "O", "O", "O", "O", "O", "O", "O", "O", "Nb", "Nb", "Nb", "Nb", "K", "K", "K", "K"], "cell": [[5.49, 0.0, 0.0], [0.0, 5.49, 0.0], [0.0, 0.0, 8.132674]], "positions": [[1.23525, 1.50975, -0.203346], [3.98025, 1.23525, 0.203346], [1.50975, 4.25475, -0.203346], [4.25475, 3.98025, 0.203346], [0.274461, 0.0, 2.033168], [2.470539, 2.745, 2.033168], [1.23525, 1.50975, 4.269683], [3.98025, 1.23525, 3.862991], [1.50975, 4.25475, 4.269683], [4.25475, 3.98025, 3.862991], [-0.274461, 0.0, 6.099505], [3.019461, 2.745, 6.099505], [0.0, 0.0, 0.0], [2.745, 2.745, 0.0], [0.0, 0.0, 4.066337], [2.745, 2.745, 4.066337], [2.745, 0.0, 2.033168], [0.0, 2.745, 2.033168], [2.745, 0.0, 6.099505], [0.0, 2.745, 6.099505]]}, "structure_after_relaxing_A": {"symbols": ["O", "O", "O", "O", "O", "O", "O", "O", "O", "O", "O", "O", "Nb", "Nb", "Nb", "Nb", "K", "K", "K", "K"], "cell": [[5.49, 0.0, 0.0], [0.0, 5.49, 0.0], [0.0, 0.0, 8.086014]], "positions": [[1.37178, 1.373221, 8.086135], [4.11678, 1.371779, -0.000121], [1.37322, 4.118221, 8.086135], [4.11822, 4.116779, -0.000121], [-0.000141, -1e-06, 2.021503], [2.745141, 2.744999, 2.021503], [1.37178, 1.373221, 4.042886], [4.11678, 1.371779, 4.043128], [1.37322, 4.118221, 4.042886], [4.11822, 4.116779, 4.043128], [5.490141, 1e-06, 6.06451], [2.744859, 2.745001, 6.06451], [0.0, 0.0, -0.0], [2.745, 2.745, -0.0], [0.0, 0.0, 4.043007], [2.745, 2.745, 4.043007], [2.745005, 7e-06, 2.021503], [-5e-06, 2.745007, 2.021503], [2.744995, -7e-06, 6.06451], [5e-06, 2.744993, 6.06451]]}}], "superlattice": {"thicknesses_A": {"KNbO₃": 22.2, "NaTaO₃": 25.3}, "atoms_held": [1, 3, 6, 8, 11, 14, 17, 20, 23, 26, 29, 31, 34, 36, 39, 42, 45, 48, 51, 53, 56, 59, 63, 66, 70, 73, 76, 79, 82, 85, 89, 92, 95, 98, 102, 105, 108, 111, 115, 118], "structure_before_relaxing_A": {"symbols": ["O", "O", "O", "O", "O", "O", "O", "O", "O", "O", "O", "O", "O", "O", "O", "O", "O", "O", "O", "O", "O", "O", "O", "O", "O", "O", "O", "O", "O", "O", "O", "O", "O", "Nb", "Nb", "Nb", "Nb", "Nb", "Nb", "Nb", "Nb", "Nb", "Nb", "Nb", "K", "K", "K", "K", "K", "K", "K", "K", "K", "K", "K", "O", "O", "O", "O", "O", "O", "O", "O", "O", "O", "O", "O", "O", "O", "O", "O", "O", "O", "O", "O", "O", "O", "O", "O", "O", "O", "O", "O", "O", "O", "O", "O", "O", "O", "O", "O", "O", "O", "O", "Ta", "Ta", "Ta", "Ta", "Ta", "Ta", "Ta", "Ta", "Ta", "Ta", "Ta", "Ta", "Ta", "Na", "Na", "Na", "Na", "Na", "Na", "Na", "Na", "Na", "Na", "Na", "Na", "Na"], "cell": [[5.49, 0.0, 0.0], [0.0, 5.49, 0.0], [0.0, 0.0, 47.51199]], "positions": [[1.37178, 1.373221, 0.000121], [1.37178, 1.373221, 8.086135], [1.37178, 1.373221, 16.172149], [4.11678, 1.371779, 8.085893], [4.11678, 1.371779, 16.171907], [1.37322, 4.118221, 0.000121], [1.37322, 4.118221, 8.086135], [1.37322, 4.118221, 16.172149], [4.11822, 4.116779, 8.085893], [4.11822, 4.116779, 16.171907], [5.489859, 5.489999, 2.021503], [5.489859, 5.489999, 10.107517], [5.489859, 5.489999, 18.193531], [2.745141, 2.744999, 2.021503], [2.745141, 2.744999, 10.107517], [2.745141, 2.744999, 18.193531], [1.37178, 1.373221, 4.042886], [1.37178, 1.373221, 12.1289], [1.37178, 1.373221, 20.214914], [4.11678, 1.371779, 4.043128], [4.11678, 1.371779, 12.129142], [4.11678, 1.371779, 20.215156], [1.37322, 4.118221, 4.042886], [1.37322, 4.118221, 12.1289], [1.37322, 4.118221, 20.214914], [4.11822, 4.116779, 4.043128], [4.11822, 4.116779, 12.129142], [4.11822, 4.116779, 20.215156], [0.000141, 1e-06, 6.06451], [0.000141, 1e-06, 14.150524], [2.744859, 2.745001, 6.06451], [2.744859, 2.745001, 14.150524], [2.744859, 2.745001, 22.236538], [0.0, 0.0, 0.0], [0.0, 0.0, 8.086014], [0.0, 0.0, 16.172028], [2.745, 2.745, 8.086014], [2.745, 2.745, 16.172028], [0.0, 0.0, 4.043007], [0.0, 0.0, 12.129021], [0.0, 0.0, 20.215035], [2.745, 2.745, 4.043007], [2.745, 2.745, 12.129021], [2.745, 2.745, 20.215035], [2.745005, 7e-06, 2.021503], [2.745005, 7e-06, 10.107517], [2.745005, 7e-06, 18.193531], [5.489995, 2.745007, 2.021503], [5.489995, 2.745007, 10.107517], [5.489995, 2.745007, 18.193531], [2.744995, 5.489993, 6.06451], [2.744995, 5.489993, 14.150524], [5e-06, 2.744993, 6.06451], [5e-06, 2.744993, 14.150524], [5e-06, 2.744993, 22.236538], [1.161782, 1.581372, 23.914565], [1.161782, 1.581372, 31.691627], [1.161782, 1.581372, 39.468689], [3.906782, 1.163628, 24.447043], [3.906782, 1.163628, 32.224105], [3.906782, 1.163628, 40.001167], [3.906782, 1.163628, 0.266239], [1.583218, 4.326372, 23.914565], [1.583218, 4.326372, 31.691627], [1.583218, 4.326372, 39.468689], [4.328218, 3.908628, 24.447043], [4.328218, 3.908628, 32.224105], [4.328218, 3.908628, 40.001167], [4.328218, 3.908628, 0.266239], [0.368506, 0.07381, 26.12507], [0.368506, 0.07381, 33.902132], [0.368506, 0.07381, 41.679194], [2.376494, 2.81881, 26.12507], [2.376494, 2.81881, 33.902132], [2.376494, 2.81881, 41.679194], [1.161782, 1.581372, 28.335574], [1.161782, 1.581372, 36.112636], [1.161782, 1.581372, 43.889698], [3.906782, 1.163628, 27.803096], [3.906782, 1.163628, 35.580158], [3.906782, 1.163628, 43.35722], [1.583218, 4.326372, 28.335574], [1.583218, 4.326372, 36.112636], [1.583218, 4.326372, 43.889698], [4.328218, 3.908628, 27.803096], [4.328218, 3.908628, 35.580158], [4.328218, 3.908628, 43.35722], [5.121494, 5.41619, 22.236539], [5.121494, 5.41619, 30.013601], [5.121494, 5.41619, 37.790663], [5.121494, 5.41619, 45.567725], [3.113506, 2.67119, 30.013601], [3.113506, 2.67119, 37.790663], [3.113506, 2.67119, 45.567725], [0.0, 0.0, 24.180804], [0.0, 0.0, 31.957866], [0.0, 0.0, 39.734928], [2.745, 2.745, 24.180804], [2.745, 2.745, 31.957866], [2.745, 2.745, 39.734928], [2.745, 2.745, -0.0], [0.0, 0.0, 28.069335], [0.0, 0.0, 35.846397], [0.0, 0.0, 43.623459], [2.745, 2.745, 28.069335], [2.745, 2.745, 35.846397], [2.745, 2.745, 43.623459], [2.760424, 5.362081, 26.12507], [2.760424, 5.362081, 33.902132], [2.760424, 5.362081, 41.679194], [5.474576, 2.617081, 26.12507], [5.474576, 2.617081, 33.902132], [5.474576, 2.617081, 41.679194], [2.729576, 0.127919, 22.236539], [2.729576, 0.127919, 30.013601], [2.729576, 0.127919, 37.790663], [2.729576, 0.127919, 45.567725], [0.015424, 2.872919, 30.013601], [0.015424, 2.872919, 37.790663], [0.015424, 2.872919, 45.567725]]}, "structure_after_relaxing_A": {"symbols": ["O", "O", "O", "O", "O", "O", "O", "O", "O", "O", "O", "O", "O", "O", "O", "O", "O", "O", "O", "O", "O", "O", "O", "O", "O", "O", "O", "O", "O", "O", "O", "O", "O", "Nb", "Nb", "Nb", "Nb", "Nb", "Nb", "Nb", "Nb", "Nb", "Nb", "Nb", "K", "K", "K", "K", "K", "K", "K", "K", "K", "K", "K", "O", "O", "O", "O", "O", "O", "O", "O", "O", "O", "O", "O", "O", "O", "O", "O", "O", "O", "O", "O", "O", "O", "O", "O", "O", "O", "O", "O", "O", "O", "O", "O", "O", "O", "O", "O", "O", "O", "O", "Ta", "Ta", "Ta", "Ta", "Ta", "Ta", "Ta", "Ta", "Ta", "Ta", "Ta", "Ta", "Ta", "Na", "Na", "Na", "Na", "Na", "Na", "Na", "Na", "Na", "Na", "Na", "Na", "Na"], "cell": [[5.49, 0.0, 0.0], [0.0, 5.49, 0.0], [0.0, 0.0, 47.51199]], "positions": [[1.206901, 1.538916, -0.127941], [1.37178, 1.373221, 8.086135], [1.321135, 1.413396, 16.156058], [4.11678, 1.371779, 8.085893], [4.070739, 1.340273, 16.17185], [1.556911, 4.293901, -0.136329], [1.37322, 4.118221, 8.086135], [1.365648, 4.126115, 16.151819], [4.11822, 4.116779, 8.085893], [4.106539, 4.11857, 16.17839], [5.550662, 5.488933, 2.041041], [5.489859, 5.489999, 10.107517], [5.518952, 5.485848, 18.184116], [2.682601, 2.750154, 2.02664], [2.745141, 2.744999, 10.107517], [2.707522, 2.736552, 18.181291], [1.367797, 1.384423, 4.079156], [1.37178, 1.373221, 12.1289], [1.539684, 1.184759, 20.302837], [4.145453, 1.411805, 4.033717], [4.11678, 1.371779, 12.129142], [4.240047, 1.476474, 20.115649], [1.374974, 4.127329, 4.082615], [1.37322, 4.118221, 12.1289], [1.237758, 3.963458, 20.220914], [4.083995, 4.156155, 4.035236], [4.11822, 4.116779, 12.129142], [3.997714, 4.219145, 20.200169], [-0.010986, 0.000843, 6.073113], [0.000141, 1e-06, 14.150524], [2.755243, 2.744369, 6.068884], [2.744859, 2.745001, 14.150524], [2.841039, 2.687885, 22.192354], [-0.033166, 0.028436, 0.008383], [0.0, 0.0, 8.086014], [0.037235, 0.001663, 16.161526], [2.745, 2.745, 8.086014], [2.777054, 2.74392, 16.16755], [0.001526, -0.047717, 4.046389], [0.0, 0.0, 12.129021], [0.003928, 0.055652, 20.194792], [2.741149, 2.698382, 4.057646], [2.745, 2.745, 12.129021], [2.741874, 2.79419, 20.202144], [2.739075, -0.017057, 2.062611], [2.745005, 7e-06, 10.107517], [2.757362, 0.01028, 18.175695], [5.487872, 2.722897, 2.063894], [5.489995, 2.745007, 10.107517], [5.487947, 2.764012, 18.15733], [2.744165, 5.480797, 6.074114], [2.744995, 5.489993, 14.150524], [-0.000629, 2.735769, 6.07409], [5e-06, 2.744993, 14.150524], [-0.001121, 2.768313, 22.172435], [1.178106, 1.592454, 24.124217], [1.161782, 1.581372, 31.691627], [1.159846, 1.58484, 39.468979], [3.933095, 1.186497, 24.338189], [3.906782, 1.163628, 32.224105], [3.900614, 1.159342, 39.99487], [3.937667, 1.186535, 0.109328], [1.63916, 4.37892, 23.962817], [1.583218, 4.326372, 31.691627], [1.584806, 4.329648, 39.467895], [4.34669, 3.917136, 24.366406], [4.328218, 3.908628, 32.224105], [4.334736, 3.904628, 39.994473], [4.317033, 3.923035, 0.10054], [0.308736, 0.009385, 26.134129], [0.368506, 0.07381, 33.902132], [0.355298, 0.080634, 41.671822], [2.456935, 2.861905, 26.132973], [2.376494, 2.81881, 33.902132], [2.391935, 2.828051, 41.673687], [1.162474, 1.581557, 28.301466], [1.161782, 1.581372, 36.112636], [1.125705, 1.632227, 43.844727], [3.89355, 1.138969, 27.812656], [3.906782, 1.163628, 35.580158], [3.893732, 1.167442, 43.387533], [1.597888, 4.327916, 28.343419], [1.583218, 4.326372, 36.112636], [1.618447, 4.377486, 43.847156], [4.364574, 3.872986, 27.861442], [4.328218, 3.908628, 35.580158], [4.341682, 3.91175, 43.393543], [5.33004, 5.50328, 22.196316], [5.125071, 5.426411, 30.020125], [5.121494, 5.41619, 37.790663], [5.225724, 5.447624, 45.566619], [3.111209, 2.655048, 30.020734], [3.113506, 2.67119, 37.790663], [3.010372, 2.689646, 45.571052], [0.031116, -0.016977, 24.177519], [0.0, 0.0, 31.957866], [-0.001948, 0.004791, 39.727856], [2.739916, 2.742466, 24.185364], [2.745, 2.745, 31.957866], [2.747521, 2.749854, 39.731045], [2.749464, 2.779354, 0.018756], [-0.007267, 0.009157, 28.077933], [0.0, 0.0, 35.846397], [0.011626, -0.00517, 43.610585], [2.758603, 2.763412, 28.081834], [2.745, 2.745, 35.846397], [2.729675, 2.740127, 43.61908], [2.744109, 5.39982, 26.094409], [2.760424, 5.362081, 33.902132], [2.757642, 5.365517, 41.683964], [5.501923, 2.646195, 26.130448], [5.474576, 2.617081, 33.902132], [5.475983, 2.620619, 41.68515], [2.79673, 0.07504, 22.177053], [2.730609, 0.137699, 30.016712], [2.729576, 0.127919, 37.790663], [2.749245, 0.104881, 45.593428], [0.019756, 2.87423, 30.007255], [0.015424, 2.872919, 37.790663], [-0.021602, 2.840856, 45.593028]]}}, "run_times": ["r²SCAN relaxation of a strained layer in the DFT code, 4 runs (20 atoms): 39 to 94 s each on 16 vCPUs (AMD EPYC, Intel Xeon).", "r²SCAN bands and permittivity of a strained layer in the DFT code, 2 runs (20 atoms): 55 to 95 s each on 16 vCPUs (AMD EPYC).", "r²SCAN, HSE06, dielectric-dependent hybrid and spin–orbit levels of a strained layer in the DFT code, 2 runs (20 atoms): 72 to 161 s each on 16 vCPUs (AMD EPYC, Intel Xeon).", "r²SCAN relaxation of the superlattice (120 atoms): 187 s on 16 vCPUs (AMD EPYC)."]}